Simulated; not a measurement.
{"formula": "SnO2", "space_group": "P4_2/mnm", "property": "relaxed structure and ground state", "method": {"name": "SCAN", "program": "VASP 6.6.1", "in_general": "The crystal is relaxed with density functional theory in VASP, a plane-wave PAW code, using SCAN, a meta-GGA functional, with spin. DFT starts from a learned potential's guess (PET-MAD or PET-OMat) where that lies near the starting structure, and from the starting structure too where the guess goes far. A few collinear magnetic orders are tried wherever a moment survives, and the relaxation keeps the starting symmetry unless such an order lowers it. All this is at 0 K, for perfectly ordered crystals, without zero-point energy, spin–orbit coupling, a Hubbard U or long-range dispersion forces. VASP gives the energies, forces and stresses, and our own optimiser moves the atoms and the cell, with the stress corrected for the finite cutoff."}, "values": {"volume_Å3_per_atom": 12.06, "density_g_per_cm3": 6.92, "formation_energy_eV_per_atom": -1.825, "band_gap_eV": 1.68, "least_direct_gap_eV": 1.68, "magnetic_order": "none"}, "structure": {"cell": {"a": 4.756, "c": 3.198}, "sites": [["Sn", "2a", 0, 0, 0], ["O", "4f", 0.3059, 0.3059, 0]], "relaxed_in": "SCAN", "starting_structure": "a measured one from the Crystallography Open Database", "before_relaxation": {"space_group": "P4_2/mnm", "cell": {"a": 4.737, "c": 3.186}, "sites": [["Sn", "2a", 0, 0, 0], ["O", "4f", 0.3056, 0.3056, 0]]}}, "measured": ["Measured at an unlisted temperature: a = 4.737 Å and c = 3.186 Å (Bolzan et al., Acta Crystallographica B, 1997; COD 2101853). The relaxed volume is 1.2% larger. In the measured cell, the relaxed fractional coordinates put every atom within 0.01 Å of its measured place."], "notes_on_the_results": {"notes": ["Relaxed SnO₂: space group P4_2/mnm, 6 atoms in the primitive cell, 12.06 Å³ per atom, 6.92 g/cm³", "Neighbours: Sn has 6 O at 2.06 Å [SnO₆ octahedron, angles 78 to 102°]. O has 3 Sn at 2.06 Å. The shortest Sn–Sn distance is 3.20 Å.", "Formation energy: −1.825 eV per atom, from grey Sn (space group Fd-3m) and O₂ molecules.", "Magnetism: no moments survive from a start with parallel spins.", "Band gap (SCAN): 1.68 eV, direct, at Γ."]}, "run_times": {"this_calculation": ["VASP, SCAN single point, 2 runs (6 atoms): 1.9 min (300 k-points) and 2.4 min (72 k-points, spin-polarised, light settings) on 4 vCPUs (AMD EPYC).", "The learned potential PET-OMat, finite-difference Hessian to precondition DFT's relaxation, 2 runs (6 atoms): 8 to 11 s each on 4 vCPUs (AMD EPYC).", "VASP, SCAN relaxation, 2 runs (6 atoms, 3 steps): 2.5 min (72 k-points) and 4.7 min (300 k-points) on 4 vCPUs (AMD EPYC).", "VASP, SCAN single point with band energies (6 atoms, 175 k-points, bands at 96 k-points): 2.3 min on 4 vCPUs (AMD EPYC).", "Together these used 56 vCPU-minutes."]}}